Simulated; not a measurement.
{"formula": "Sc5Mg2Cu2Ag", "space_group": "P4/mbm", "property": "electric field gradients and quadrupole couplings", "method": {"name": "r²SCAN", "program": "dft", "known_error": "In our tests on 74 crystals, 83 quadrupole couplings of various elements lay typically 10% from the measured ones, and within 25% four times in five, though small ones can be far off."}, "notes": ["The gradients are for atoms at rest. Vzz is the tensor's principal value of largest size. A coupling is the size of eQVzz/h, for the isotope's tabulated quadrupole moment Q (Stone, IAEA, INDC(NDS)-0833, 2021). A site's number counts its element's sites in the structure's order."], "caution": "Some of these results are doubtful; see the notes after them.", "structure": {"cell": {"a": 11.122, "c": 3.391}, "sites": [["Sc", "2c", 0, 0.5, 0.5], ["Sc", "8j", 0.0649, 0.2028, 0.5], ["Mg", "4g", 0.1761, 0.6761, 0], ["Cu", "4g", 0.3712, 0.8712, 0], ["Ag", "2a", 0, 0, 0]], "relaxed_in": "r²SCAN", "starting_structure": "a calculated one from the Alexandria database"}, "values": {"sites": {"Sc1": {"Vzz_1e21_V_per_m2": -3.71, "asymmetry": 0.64, "isotope": "45Sc", "quadrupole_coupling_size_MHz": 19.7, "highest_NQR_line_MHz": 4.04}, "Sc2": {"Vzz_1e21_V_per_m2": -3.3, "asymmetry": 0.87, "isotope": "45Sc", "quadrupole_coupling_size_MHz": 17.5, "highest_NQR_line_MHz": 3.46}, "Mg": {"Vzz_1e21_V_per_m2": 0.32, "asymmetry": 0.65, "isotope": "25Mg", "quadrupole_coupling_size_MHz": 1.53, "highest_NQR_line_MHz": 0.43}, "Cu": {"Vzz_1e21_V_per_m2": 1.39, "asymmetry": 0.66, "Vzz_axis": "along c", "isotope": "63Cu", "quadrupole_coupling_size_MHz": 7.37, "highest_NQR_line_MHz": 3.94}, "Ag": {"Vzz_1e21_V_per_m2": 1.29, "asymmetry": 0.0}}}, "ground_state": {"method": "r²SCAN", "program": "dft", "energy_above_hull_meV_per_atom": 52, "magnetic_order": "none"}, "notes_on_the_results": {"notes": ["At Cu, a coarser mesh of k-points changes the gradient by 12%.", "By Löwdin's projections, Cu's d orbitals hold 9.66 electrons, and dxy + dx²−y² − (dxz + dyz)/2 − dz² is +0.01, with z along the axis of Vzz. These counts move charge from anions to cations, so they compare only between sites with like neighbours, and to about 0.03 electron. A positive imbalance makes Vzz more positive, but uneven p orbitals, which aren't counted, often outweigh it.", "At Sc1, Sc2, Mg and Ag, a coarser mesh of k-points may change the gradient by up to a quarter, or by 0.04 × 10²¹ V/m² where it is small.", "Where the asymmetry is near 1, Vzz's sign and axis say little."]}, "run_times": {"this_property": ["r²SCAN single point with electric field gradients, 2 runs (20 atoms): 25 s (256 k-points) and 31 s (416 k-points) on 16 vCPUs (Intel Xeon).", "r²SCAN single point (20 atoms, 256 k-points): 20 s on 16 vCPUs (AMD EPYC).", "Together these used 20 vCPU-minutes."]}}